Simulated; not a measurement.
{"formula": "KTlZnF6", "space_group": "P-31c", "property": "refractive index and optical absorption", "method": {"name": "r²SCAN by independent particles, moved to HSE06's gap, without excitons, local fields, phonons or spin–orbit coupling", "program": "dft", "known_error": "In our tests on 54 crystals with direct gaps over 1.2 eV, it missed the refractive index measured below the gap by 3% on average, while Abbe numbers were about a quarter too high, and absorption near the edge was often only half the measured."}, "notes": ["If p, d or f levels of Tl form a band edge, spin–orbit coupling mixes them, which can brighten a weak or forbidden transition, though not one that parity forbids, and can shrink the spread between polarisations.", "The onsets rest on HSE06's gap, which is too narrow in such halides, and leave out excitons, which lower a real edge and so take back part of that error. In our tests on five, that gap lay from 1.5 eV under the measured edge of absorption to 0.3 above it.", "The remaining notes are on the crystal's structure and ground state.", "The gap of a halide in r²SCAN is typically 25 to 35% too narrow, by our tests."], "values": {"refractive_index_at_long_wavelengths": 1.46, "electronic_permittivity": 2.14, "refractive_index_at_589_nm": 1.48, "refractive_index_at_589_nm_by_polarisation": {"across c": 1.49, "along c": 1.45}, "birefringence_at_long_wavelengths": 0.035, "birefringence_at_589_nm": 0.037, "abbe_number": 56, "onset_of_direct_absorption_at_1_per_μm_eV": 5.68, "onset_above_band_gap_eV": 0.54, "onset_of_direct_absorption_at_10_per_μm_eV": 6.74, "direct_absorption_at_589_nm_per_μm": 0, "efficiency_of_an_ideal_solar_cell_0.5_μm_thick_by_direct_absorption_percent": 0.0}, "structure": {"cell": {"a": 5.63, "c": 11.125}, "sites": [["K", "2b", 0, 0, 0], ["Tl", "2c", "1/3", "2/3", 0.25], ["Zn", "2d", "2/3", "1/3", 0.25], ["F", "12i", 0.0187, 0.3818, 0.6483]], "relaxed_in": "r²SCAN", "starting_structure": "a calculated one from the Alexandria database"}, "ground_state": {"method": "r²SCAN", "program": "dft", "energy_above_hull_meV_per_atom": 37, "magnetic_order": "none"}, "notes_on_the_results": {"notes": ["Every transition is moved up by 1.69 eV, which makes the least direct gap 5.22 eV, as in HSE06. The band gap in HSE06 is 5.14 eV, and without phonons nothing is absorbed between the two.", "The transition across r²SCAN's least direct gap, at Γ, is weak: its Kane energy 2|p|²/m is 0.01 eV, as a mean over polarisations (0.02 across c and 0.00 along c). That is summed over the 2 transitions within about 0.03 eV of the lowest. The first transition at that point whose mean Kane energy is 1 eV or more lies 1.26 eV higher.", "Direct absorption that is under 1 per μm, but can still matter in a thick piece, begins at the least direct gap of 5.22 eV.", "Some polarisation reaches 1 per μm at 5.59 eV, and at 6.28 eV all of them do, a spread of 0.68 eV. By axis, it is first reached at 5.59 eV across c and 6.28 eV along c.", "Up to 12 eV, the mean ε₂, smoothed by 0.1 eV, has peaks of 2.1 at 7.9 eV, 0.89 at 9.4 eV and 1.3 at 11.2 eV."]}, "run_times": {"this_property": ["HSE06 single point with band energies (18 atoms, 32 k-points, bands at 1 k-point): 14 s on 16 vCPUs (AMD EPYC).", "r²SCAN single point with independent-particle optics (18 atoms, 75 k-points, 138 bands, k·p interpolation between the k-points): 96 s on 4 vCPUs (Intel Xeon).", "r²SCAN single point with independent-particle optics (18 atoms, 75 k-points, 1 k-point for the optics, 34 empty bands): 28 s on 4 vCPUs (Intel Xeon).", "Together these used 12 vCPU-minutes."]}}